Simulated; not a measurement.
{"what": "the Hf 4f XPS line, atom by atom", "series": ["the Hf 4f line in this stack, by the atom's bonds and depth, with typical atoms of the commonest and the most unlike bondings"], "stack": "monoclinic HfO₂(001) between TaN(001) electrodes", "model": "The clean cell has 310 atoms and an area of 132 Å², with sides of 11.5 and 11.6 Å. It repeats the electrode and the oxide with no vacuum, so it's a shorted capacitor with two interfaces, whose outer planes of metal are 19.0 Å apart. The electrode is 5 atomic planes of stoichiometric rock-salt TaN(001). It's strained by +3.4% and +2.0% in the plane, to fit the oxide, which has r²SCAN's lattice. The oxide has its exact formula, with no further oxygen for the electrode. From interface 1 to 2, its planes of 10 cations have 12, 18, 20, 20, 20, 19 and 11 O atoms before, between and after them. The electrode has drawn O outwards, so that the oxide's outer layers are rebuilt and have O vacancies of their own. The learned potential PET-MAD annealed its faces from 2200 K, with springs that kept the electrode whole and the layers from mixing. r²SCAN took the lowest of 2 such stacks, tried 28 local disturbances on it (none of the last round lowered it by over 0.06 eV), and relaxed its atoms and period. It is one model, and a real interface has many structures. ", "method": "XPS binding energies by ΔSCF in VASP 6.6.1, with plane waves to 420 eV and PAW potentials, in the meta-GGA r²SCAN, the meta-GGA LAK and the GGA PBEsol, each self-consistent. A binding energy is the total energy with one core electron taken from one atom, less the ground state's, with the atoms held. The valence electrons relax about the hole. The hole is spherical and has no spin, and the other core electrons are frozen, so there are no multiplets, spin–orbit splittings, satellites or widths. The structures were relaxed beforehand in our DFT code's r²SCAN. The runs have the one k-point (¼, ¼, 0), 0.2 eV of Gaussian smearing and no spin. The electron goes to the Fermi level, so the cell stays neutral. The hole's periodic images are removed by this study's own model of a Gaussian charge between grounded plates, with the oxide's calculated optical permittivity. The metal's electrons screen the hole, partly on its own atom, whose gain is counted in the bands within about 1 eV of the Fermi level. Holes are made only in the metal and within about 5.5 Å of it, since in so small a cell a further one and its images can pull the oxide's conduction band down to the Fermi level. The PAW files are Hf_sv_GW, N, O and Ta_sv_GW. Where mixing didn't settle, a run went on by direct minimisation, and any error from FEXCP is that first try's.", "known_errors": "Against measurements, this study's HSE06 values (r²SCAN's at metals) were off on average by 0.32 eV (28.4%) in 55 shifts of atoms at interfaces or defects (with the right sign in 50 of the 51 of 0.3 eV or more), 0.33 eV (12.1%) in 16 shifts between layers (with the right sign in 16 of the 16 of 0.3 eV or more) and 0.42 eV (42% of a typical shift of 1 eV) in 38 lines counted from another element's or from a metal's Fermi level. Our marks are 25% with nine right signs in ten for each of the first two groups, and 0.5 eV for the third. By those, the first misses. Without GeO₂'s values, whose miss led us to change Ge's PAW file, the first group was 0.29 eV (26.6%) off, and the first misses. 49 more measured values have no calculated one. A measured peak's assignment to a bonding is itself often inferred, and some were measured on another shell, as Ga's and Ge's 3d. As a test of the frozen core, HSE06's shifts between gas molecules were set against all-electron ΔSCF in PySCF: Hf 4f was, on average over 3 shifts, 0.29 eV (21%) too large. The oxide's binding energies include this model's interface dipole, and are probably too high: against 18 measurements, such stacks' barriers for electrons in our DFT code's HSE06 were 0.8 eV off on average (25%) with oxidised interfaces and 1.3 eV (42%) with stoichiometric ones, mostly too low. In r²SCAN, in two stacks on Ru, a 4 × 4 mesh of k-points lowered the metal's line by 0.12 to 0.13 eV, which can be most of a metal atom's shift, and six of the oxide's by up to 0.06 eV (6% of a shift of 1 eV). In four stacks, twice the area moved eight of the oxide's lines by −0.07 to +0.12 eV. It raised most those whose hole draws part of an electron into the oxide, as happens where the barrier is low. ", "notes": ["No value is given where the hole and its periodic images pull an empty level of the oxide down to the Fermi level, and so draw electrons from the metal, which sudden photoemission need not do. That is so in r²SCAN, LAK and PBEsol for Hf266, Hf173 and Hf269.", "A hole within 3.5 Å of the metal can take much of an electron from it. Its value is then that of this well-screened state, which lies up to about 1 eV under the poorly screened one, may hold only part of the line's intensity, and doesn't count in a mean line. That is so in r²SCAN, LAK and PBEsol for Hf292, Hf144, Hf141, Hf142, Hf297 and Hf296."], "conventions": "A shift is positive where the binding energy is higher, and counts from a layer's mean line in the clean stack: Hf 4f from that of the monoclinic HfO₂(001). A mean line is that of the layer's regular inner atoms, with their mean initial state and the mean screening of up to three of them. In the oxide they are those 3 to 5.5 Å from the metal, which screens them more than it would a thick film, and so unevenly that this zero is uncertain by a few tenths of an eV. A shift's initial-state part is that of the core's Kohn–Sham level in the ground state, and its final-state part is the rest, which comes from how the hole is screened. Each binding energy is calculated as a difference from the same line in a gas. A shift uses no measured value. Bader charges are our DFT code's, in r²SCAN, without the hole. Atoms keep their numbers in the clean stack. A depth counts from the plane that divides two layers, which an interface's own atoms can lie on either side of.", "mean_lines": [{"line": "Hf 4f", "layer": "monoclinic HfO₂(001)", "inner_atoms": 15, "of_which_a_hole_counts_in_the_mean": 0, "shift_eV": "the zero", "standard_deviation_of_their_initial_state_shifts_in_PBEsol_eV": 0.36}], "atoms_with_a_hole": [{"atom": "Hf144", "place": "2.4 Å into the monoclinic HfO₂(001) from the electrode's outer plane at interface 1", "bonds_angstrom": {"O134": 2.039, "O159": 2.103, "O138": 2.107, "O153": 2.266, "N111": 2.268}, "bader_charge": 2.46, "Hf 4f binding energy from the Fermi level, less that of gaseous HfF₄ from the vacuum, eV": {"r²SCAN": -8.35, "LAK": -8.22, "PBEsol": -8.34}, "its_gain_of_electrons_with_the_hole_in_r²SCAN": 0.51}, {"atom": "Hf141", "place": "2.5 Å into the monoclinic HfO₂(001) from the electrode's outer plane at interface 1", "bonds_angstrom": {"O155": 2.025, "O140": 2.127, "O161": 2.159, "O131": 2.19, "N113": 2.228, "O156": 2.357, "O137": 2.64}, "bader_charge": 2.65, "Hf 4f binding energy from the Fermi level, less that of gaseous HfF₄ from the vacuum, eV": {"r²SCAN": -8.02, "LAK": -7.88, "PBEsol": -8.05}, "its_gain_of_electrons_with_the_hole_in_r²SCAN": 0.58}, {"atom": "Hf142", "place": "2.9 Å into the monoclinic HfO₂(001) from the electrode's outer plane at interface 1", "bonds_angstrom": {"O136": 1.936, "O151": 1.995, "O132": 1.999, "O157": 2.047, "O162": 2.17}, "bader_charge": 2.58, "Hf 4f binding energy from the Fermi level, less that of gaseous HfF₄ from the vacuum, eV": {"r²SCAN": -8.76, "LAK": -8.62, "PBEsol": -8.7}, "its_gain_of_electrons_with_the_hole_in_r²SCAN": 0.65}, {"atom": "Hf173", "place": "5.3 Å into the monoclinic HfO₂(001) from the electrode's outer plane at interface 1", "bonds_angstrom": {"O164": 2.057, "O153": 2.133, "O183": 2.139, "O167": 2.143, "O188": 2.153, "O194": 2.241}, "bader_charge": 2.4}, {"atom": "Hf269", "place": "5.4 Å into the monoclinic HfO₂(001) from the electrode's outer plane at interface 2", "bonds_angstrom": {"O259": 2.025, "O254": 2.035, "O275": 2.066, "O278": 2.088, "O284": 2.2, "O249": 2.316}, "bader_charge": 2.71}, {"atom": "Hf266", "place": "5.2 Å into the monoclinic HfO₂(001) from the electrode's outer plane at interface 2", "bonds_angstrom": {"O256": 2.003, "O280": 2.094, "O272": 2.157, "O286": 2.192, "O251": 2.197, "O281": 2.293, "O246": 2.385}, "bader_charge": 2.73}, {"atom": "Hf292", "place": "3.1 Å into the monoclinic HfO₂(001) from the electrode's outer plane at interface 2", "bonds_angstrom": {"O286": 2.006, "O307": 2.046, "O283": 2.054, "O277": 2.156, "O302": 2.156, "O272": 2.3}, "bader_charge": 2.65, "Hf 4f binding energy from the Fermi level, less that of gaseous HfF₄ from the vacuum, eV": {"r²SCAN": -8.36, "LAK": -8.23, "PBEsol": -8.36}, "its_gain_of_electrons_with_the_hole_in_r²SCAN": 0.73}, {"atom": "Hf297", "place": "3.0 Å into the monoclinic HfO₂(001) from the electrode's outer plane at interface 2", "bonds_angstrom": {"O287": 1.961, "O281": 2.094, "O302": 2.108, "O272": 2.292, "Ta24": 3.156}, "bader_charge": 2.14, "Hf 4f binding energy from the Fermi level, less that of gaseous HfF₄ from the vacuum, eV": {"r²SCAN": -8.6, "LAK": -8.5, "PBEsol": -8.45}, "its_gain_of_electrons_with_the_hole_in_r²SCAN": 0.78}, {"atom": "Hf296", "place": "2.4 Å into the monoclinic HfO₂(001) from the electrode's outer plane at interface 2", "bonds_angstrom": {"O285": 2.023, "O310": 2.079, "O286": 2.102, "O301": 2.125, "N9": 2.197, "O280": 2.253}, "bader_charge": 2.64, "Hf 4f binding energy from the Fermi level, less that of gaseous HfF₄ from the vacuum, eV": {"r²SCAN": -8.43, "LAK": -8.3, "PBEsol": -8.44}, "its_gain_of_electrons_with_the_hole_in_r²SCAN": 0.56}], "PBEsol's initial-state shifts of all the Hf atoms, with no hole": [{"layer": "monoclinic HfO₂(001)", "bonded_to": "four O and one N", "atoms": 2, "mean_eV": -0.05, "range_eV": [-0.22, 0.12]}, {"layer": "monoclinic HfO₂(001)", "bonded_to": "five O and one N", "atoms": 4, "mean_eV": -0.21, "range_eV": [-0.41, 0.08]}, {"layer": "monoclinic HfO₂(001)", "bonded_to": "six O and one N", "atoms": 2, "mean_eV": 0.22, "range_eV": [0.17, 0.26]}, {"layer": "monoclinic HfO₂(001)", "bonded_to": "five O", "atoms": 2, "mean_eV": -0.35, "range_eV": [-0.42, -0.27]}, {"layer": "monoclinic HfO₂(001)", "bonded_to": "six O", "atoms": 14, "mean_eV": -0.12, "range_eV": [-0.93, 0.59]}, {"layer": "monoclinic HfO₂(001)", "bonded_to": "seven O", "atoms": 34, "mean_eV": 0.2, "range_eV": [0.03, 0.47]}, {"layer": "monoclinic HfO₂(001)", "bonded_to": "five O and one Ta", "atoms": 1, "mean_eV": 0.41}, {"layer": "monoclinic HfO₂(001)", "bonded_to": "four O and one Ta", "atoms": 1, "mean_eV": 0.38}], "median minutes for one hole on 32 CPUs, with each functional starting from the last one's orbitals": {"PBEsol": 27.9, "r²SCAN": 17.3, "LAK": 22.9}, "run_times": ["single points of the ground state in VASP, in PBEsol, then r²SCAN, then LAK (310 atoms): 1,639 s on 32 vCPUs (AMD EPYC).", "single points with a core hole in VASP, in PBEsol, then r²SCAN, then LAK, 9 runs (310 atoms): 3,095 to 7,560 s each on 32 vCPUs (AMD EPYC, Intel Xeon)."]}